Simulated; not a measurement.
{"formula": "Sr4CaAu5", "space_group": "P4/mmm", "property": "optical response and colour of a metal", "method": {"name": "r²SCAN", "program": "dft", "known_error": "In our tests on 21 metals, its reflectance near 633 nm missed the measured one by 4 percentage points in the median, but by 19 to 28 in copper, TiN and AuAl₂, and in an earlier test by 38 in VN."}, "notes": ["The spectrum is that of independent particles, without local fields or spin–orbit coupling. The free electrons' damping isn't calculated, but taken as 0.1 eV. The transitions between bands are smeared by 0.1 eV, and their lifetimes, which would smooth peaks and dips, are left out.", "A reflectance is a flat surface's at normal incidence, and the colour is that of its mirror reflection in daylight. They and ε are means over polarisations. The film is free-standing and has that mean ε, and the sunlight is AM1.5G. The sphere is far smaller than the wavelength, and a value for a range is a mean over photon energy. The dip is the lowest clear local minimum from 390 to 750 nm, and its place is only rough.", "r²SCAN puts the filled d bands of Au too high, so any transitions from them begin too low, in a true metal by some tenths of an eV.", "The lowest plasmon is taken as the first energy at which ε₁ rises through zero with an ε₂ under 2, or under 5 if that zero is sharp. The strongest peak of energy loss can lie far higher. Over 8 eV ε₁ often grazes zero, so the plasmon can be many eV wide, and another zero could have counted. Its energy hasn't been tested against measurement."], "values": {"unscreened_plasma_energy_of_free_electrons_eV": 5.66, "least_unscreened_plasma_energy_over_polarisations_eV": 5.6, "polarisation_of_plasmon_and_onset": "none, as they are those of the mean ε", "lowest_plasmon_eV": 10.19, "interband_onset_eV": null, "reflectance_percent": {"450 nm": 26, "550 nm": 40, "633 nm": 57, "650 nm": 59}, "permittivity_at_633_nm": {"ε1": -4.3, "ε2": 4.6}, "dip_in_reflectance": {"wavelength_nm": 480, "reflectance_percent": 22}, "interband_ε2": {"0.5 eV": 11, "0.75 eV": 5.5, "1 eV": 4.5, "1.25 eV": 4.5, "1.5 eV": 4.4, "2 eV": 4.1, "3 eV": 7.9, "5 eV": 4.5}, "plasmonic_quality_−ε1/ε2_at_633_nm": 0.93, "colour_CIELAB": {"L*": 70, "a*": 14, "b*": 20, "C*": 25}, "sunlight_absorbed_by_an_opaque_piece_percent": 36, "daylight_through_a_10_nm_film_percent": 66, "width_of_hyperbolic_range_eV": 0.0, "absorption_of_a_small_sphere_in_water_um2_per_um3": {"400 to 700 nm": 36, "700 to 1350 nm": 8.9}, "mean_interband_ε2_from_800_to_2500_nm": 5.2}, "structure": {"cell": {"a": 3.777, "c": 18.746}, "sites": [["Sr", "2g", 0, 0, 0.1935], ["Sr", "2g", 0, 0, 0.3979], ["Ca", "1a", 0, 0, 0], ["Au", "1d", 0.5, 0.5, 0.5], ["Au", "2h", 0.5, 0.5, 0.0864], ["Au", "2h", 0.5, 0.5, 0.2961]], "relaxed_in": "r²SCAN", "starting_structure": "a calculated one from the Alexandria database"}, "ground_state": {"method": "r²SCAN", "program": "dft", "energy_above_hull_meV_per_atom": 57, "magnetic_order": "none"}, "notes_on_the_results": {"notes": ["The free electrons' plasma energy is 5.66 eV (5.7 across c and 5.6 along c). The mean ε₁ first rises through zero at 2.41 eV, but with an ε₂ of 3.6 that is too damped to count as a plasmon. With such a loss a zero counts only if its width is under a fifth of its energy, and this one's width is 0.70 eV. The lowest zero that is sharp, or has little loss, is the plasmon at 10.19 eV.", "Up to 8 eV, the mean ε₂ of the transitions between bands has local peaks of 8.9 at 3.2 eV and 5.0 at 5.3 eV. It is already over 1 at 0.3 eV, the lowest energy that is looked at, so no onset is given. A clear window, in which it stays under 1 just above the plasmon, is looked for only where the plasmon lies under 5 eV.", "At 633 nm, depending on the polarisation, it reflects 58% across c and 55% along c, a contrast of 2 points by the unrounded values.", "Between 0.5 and 5 eV, a small sphere of it in water absorbs with its most prominent peak at 2.18 eV, where its cross-section for each volume is 56 μm² per μm³ and ε is −2.6 + 3.8i for the polarisation that absorbs most. The sphere's plasmon needs ε₁ near −3.5 and a small ε₂.", "From 7.31 eV to 7.70 eV, ε₁ is negative for one polarisation and positive for another, and that is the widest of several such stretches. But to count as hyperbolic it has to be larger in size than ε₂ in both, and no such range is 0.05 eV wide. Within that stretch it comes nearest at 7.45 eV, where ε is 0.25 + 3.8i across c and −0.23 + 3.5i along c."]}, "run_times": {"this_property": ["r²SCAN single point with independent-particle optics (10 atoms, 256 k-points, 128-point k-mesh for the optics, 176 bands, k·p interpolation between the k-points): 3.5 min on 4 vCPUs (Intel Xeon)."]}}